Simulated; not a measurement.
{"material": "amorphous In₈₉W₁₁ oxide", "nominal_atomic_percent": {"In": 33.4, "O": 62.48, "W": 4.13}, "how_its_cells_were_made": "The learned potential PET-MAD-S 1.6 cooled 6 melts of about 98 atoms (starting temperature 3100 to 3500 K) at 69 to 76 K/ps, with its pressure corrected to DFT's, to 45% of their starting temperature, and then to 300 K in a few ps. VASP, in r²SCAN+rVV10 without spin, then relaxed each glass's atoms and volume at 0 K. Springs kept the hot anions from pairing. So fast a quench leaves more disorder than a real glass has, and the composition may really crystallise or unmix.", "cells": 6, "density": {"method": "The volume that VASP's r²SCAN+rVV10 gave after the learned potential's quench.", "known_error": "It was 4% from the measured density (root mean square) in 45 oxide glasses and dense films.", "g_per_cm3": 6.99}, "thermal_conductivity": {"method": "Calculated by the harmonic theory of Allen and Feldman, in r²SCAN+rVV10 without spin, by our plane-wave PAW DFT code. That relaxed each cell's atoms again at its volume, to 0.003 eV/Å, and found its force constants by perturbation theory, at 500 eV and Γ. They were interpolated to 4×4×4 wavevectors, with the long-ranged forces of the Born charges. A mode's diffusivity sums its couplings to the others by the heat flux, and we gave that sum's delta function a Gaussian's standard deviation of 0.96 to 1 meV, which is four spacings of the lower half of the modes. The modes have Bose–Einstein statistics, and the structure is frozen at every temperature. Anharmonicity, the long free paths of sound waves, any electrons' heat and a film's interfaces are left out.", "known_error": "It usually reads low, and it failed its check on films. For about 55 bulk oxide glasses at room temperature, it gave a median 0.8 of the measured value, and 0.65 to 1.1 for eight in ten. About a quarter of those were measured as diffusivities, which we multiplied by our own heat capacities. For 19 oxide and nitride films the median was 0.8 too, but that range was 0.5 to 1.6, and it predicted the changes between one laboratory's films no better than assuming none. In–Zn and In–Ga–Zn oxides read 0.45 to 0.75, and no oxide of Hf or Zr could be checked. Other temperatures are nearly unchecked, and the cold values can be much lower still, as Si₃N₄'s was at 100 K.", "numerical_tests": "In tests on three to fourteen oxide cells each, other k-points, a higher cutoff or HSE06 moved the value at 300 K by under 2%. Twice the atoms moved Al₂O₃'s by 2%, and SiO₂'s by −1 ± 8%. VASP's force constants, with our own sum, agreed within 3% in two cells.", "cautions": ["Some of these results are doubtful; see the notes after them."], "at_300_k_w_per_m_k": 0.762, "its_standard_error_over_the_cells": 0.02, "by_cell_at_300_k_w_per_m_k": {"1": 0.702, "2": 0.737, "3": 0.713, "4": 0.771, "5": 0.867, "6": 0.781}, "thermal_diffusivity_at_300_k_mm2_per_s": 0.311, "by_temperature_w_per_m_k": {"100 K": 0.44, "150 K": 0.57, "200 K": 0.659, "250 K": 0.72, "300 K": 0.762, "400 K": 0.812, "500 K": 0.839, "600 K": 0.855}, "notes_on_the_results": {"cautions": ["In cell 2, some interpolated modes away from Γ are imaginary, and are left out."]}}, "minimum_thermal_conductivity": {"method": "Cahill and Pohl's formula, for comparison, with the speeds of sound from Voigt's averages of VASP's r²SCAN+rVV10 elastic constants. For those a learned potential proposed how the ions follow a strain.", "known_error": "For about 75 oxides and nitrides, the value at 300 K was a median 1.0 times the measured one, and 0.7 to 1.6 for eight in ten. Such cells' Young's moduli average about a fifth under the measured ones, so the speeds are probably a tenth low.", "longitudinal_and_transverse_speeds_km_per_s": [4.65, 2.3], "at_300_k_w_per_m_k": 0.83, "at_high_temperature_w_per_m_k": 0.92}, "thermodynamics": {"method": "Our harmonic sums over the same r²SCAN+rVV10 modes of our DFT code, at constant volume.", "known_error": "They weren't checked against measurements. They leave out anharmonicity, expansion, the glass transition and the configurational entropy.", "heat_capacity_j_per_g_k": {"100 K": 0.162, "150 K": 0.232, "200 K": 0.284, "250 K": 0.323, "300 K": 0.35, "400 K": 0.385, "500 K": 0.404, "600 K": 0.416}, "vibrational_entropy_at_300_k_j_per_k_and_mole_of_atoms": 22.5, "zero_point_energy_mev_per_atom": 62.1}, "vibrations": {"method": "Our sums over the same harmonic r²SCAN+rVV10 modes and Allen–Feldman diffusivities of our DFT code, with the cells pooled. A participation ratio is 1 where all atoms share a mode's energy equally.", "known_error": "They weren't checked against measurements. In four cells of various glasses, VASP's wavenumbers agreed within about 5 cm⁻¹ (root mean square). So small a cell describes the lowest band poorly, and overstates a localised mode's participation ratio.", "columns": ["per cent of the modes", "their mean diffusivity in mm²/s", "per cent of the conductivity at 300 K", "their mean participation ratio at Γ", "per cent of the infrared intensity at Γ, by the Born charges of every cell"], "by_wavenumber_per_cm": {"0 to 50": [2.6, 0.718, 7.5, 0.24, 0.3], "50 to 100": [10.3, 0.45, 18.7, 0.28, 1.5], "100 to 150": [12.0, 0.401, 19.1, 0.32, 3.1], "150 to 200": [10.0, 0.363, 14.0, 0.36, 4.3], "200 to 250": [8.3, 0.254, 7.9, 0.36, 6.1], "250 to 300": [6.9, 0.196, 4.8, 0.32, 7.3], "300 to 350": [6.7, 0.223, 5.0, 0.28, 10.7], "350 to 400": [6.5, 0.257, 5.3, 0.27, 13.0], "400 to 450": [6.4, 0.25, 4.7, 0.27, 12.0], "450 to 500": [6.4, 0.251, 4.3, 0.25, 10.5], "500 to 550": [6.1, 0.228, 3.4, 0.24, 7.9], "550 to 600": [5.4, 0.202, 2.5, 0.18, 4.7], "600 to 650": [4.6, 0.156, 1.5, 0.14, 4.6], "650 to 700": [3.0, 0.128, 0.7, 0.09, 3.6], "700 to 750": [1.7, 0.126, 0.4, 0.07, 3.0], "750 to 800": [1.0, 0.098, 0.1, 0.06, 3.2], "800 to 850": [0.7, 0.049, 0.0, 0.05, 1.5], "850 to 900": [0.7, 0.036, 0.0, 0.04, 1.6], "900 to 950": [0.6, 0.014, 0.0, 0.03, 0.8], "950 to 1000": [0.2, 0.005, 0.0, 0.03, 0.3]}}, "dielectric_response": {"method": "Perturbation theory in r²SCAN+rVV10 by our DFT code, on a shifted 2×2×2 mesh, with the ions' part from the harmonic modes at Γ. One soft mode can dominate that part in a cell, so these are medians over every cell.", "known_error": "These weren't themselves checked against measurements. In 356 oxide cells both constants were a median 2% above those of a method in VASP, whose static constant erred by about 25% against measured oxides. That one was 1.6 to 1.8 times too high for five of nine films with much La or Zr, and only 0.4 to 0.6 of the four highest measured constants, those of Nb₂O₅, SrTa₂O₆, LaLuO₃ and a bismuth borate.", "electronic_dielectric_constant": 4.49, "static_dielectric_constant": 18.0, "mean_born_charges_e": {"In": 3.33, "O": -2.18, "W": 6.08}}, "run_times": ["r²SCAN+rVV10 relaxation, perturbation theory with a field and Allen–Feldman sums in our DFT code, 6 runs (96 to 101 atoms): 553 to 794 s each on 16 vCPUs (AMD EPYC)."]}